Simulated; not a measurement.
{"series": "Metals under a silica sheet that faces them with 2 methyl groups and 2 hydroxyl groups", "what_changes": "the metal, and with it the sheet's lattice", "about": "These values are gathered from the members' own records, and the series may have further members that aren't given here. A pair of members is compared in the methods that have both. The methods disagree on it if two put it in opposite orders, each by more than any stated margin, and it's otherwise too close to tell if one is within that margin. Signs are counted likewise. A percentage is null where the mean size is within the margin. Agreement between methods doesn't show that they're right.", "quantities": [{"quantity": "the work of adhesion, in J/m²", "methods_and_checks": ["One (111) layer of cristobalite, Si8O12 in a cell, with four methyl groups on its far side, stands for a low-k film. It takes the lattice of a slab of four metal layers, of which two are held. A real film is amorphous, porous and thicker, and a deposited metal can react with it. Plane-wave PAW calculations in the DFT code, at 0 K and with no zero-point energy, in a cell 30 Å high with a dipole correction, and a smooth cutoff centred on 570 eV. The structures were relaxed in r²SCAN+rVV10, with 3×3 k-points and 0.25 eV of Gaussian smearing. The values are single points on those, at that lattice. The functionals have 4×4 or 5×5 k-points and 0.2 eV of Gaussian smearing, extrapolated to none, and a search for lower electronic states. The RPA is on PBEsol's orbitals, without spin, on 3×3 k-points with 0.1 eV of Fermi–Dirac smearing and a screening cutoff of 200 eV. This sort has had no lab check, as a brief search found no measured work of adhesion on a low-k film. The nearest value that we have, compared after ours were known, is 0.8 J/m² for solid Cu on SiO2 at 500 °C (Furuya 1995, doi:10.1063/1.360604, from its abstract). For Cu under the hydroxylated sheet the RPA is 82% below that, and r²SCAN+rVV10 63%, though that silica's surface groups are unknown to us."], "members": [{"member": "Cu(111) under a silica sheet that faces it with 2 methyl groups and 2 hydroxyl groups", "note": "In RPBE+D4 the DFT code warned of dispersion_reference_change. In RPA the DFT code warned of large_rpa_mesh_correction.", "r²SCAN+rVV10": 0.236, "r²SCAN": 0.068, "rev-vdW-DF2": 0.163, "RPBE+D4": 0.273, "RPA": 0.109}, {"member": "Ir(111) under a silica sheet that faces it with 2 methyl groups and 2 hydroxyl groups", "note": "In RPBE+D4 the DFT code warned of dispersion_reference_change. In RPA the DFT code warned of large_rpa_mesh_correction.", "r²SCAN+rVV10": 0.302, "r²SCAN": 0.072, "rev-vdW-DF2": 0.202, "RPBE+D4": 0.341, "RPA": 0.161}, {"member": "Mo(110) under a silica sheet that faces it with 2 methyl groups and 2 hydroxyl groups", "note": "In RPBE+D4 the DFT code warned of dispersion_reference_change. In RPA the DFT code warned of large_rpa_mesh_correction.", "r²SCAN+rVV10": 0.292, "r²SCAN": 0.065, "rev-vdW-DF2": 0.217, "RPBE+D4": 0.331, "RPA": 0.126}, {"member": "Rh(111) under a silica sheet that faces it with 2 methyl groups and 2 hydroxyl groups", "note": "In r²SCAN+rVV10 one of the cells is magnetic, with 18.5 μB in all. In r²SCAN one of the cells is magnetic, with 18.7 μB in all. In RPBE+D4 the DFT code warned of dispersion_reference_change. In RPA the DFT code warned of large_rpa_mesh_correction.", "r²SCAN+rVV10": 0.31, "r²SCAN": 0.096, "rev-vdW-DF2": 0.217, "RPBE+D4": 0.378, "RPA": 0.164}, {"member": "Ru(0001) under a silica sheet that faces it with 2 methyl groups and 2 hydroxyl groups", "note": "In RPBE+D4 the DFT code warned of dispersion_reference_change. In RPA the DFT code warned of large_rpa_mesh_correction.", "r²SCAN+rVV10": 0.321, "r²SCAN": 0.094, "rev-vdW-DF2": 0.226, "RPBE+D4": 0.304, "RPA": 0.168}], "agreement": {"margin": 0.01, "all methods": {"on_each_member's_sign": {"agree": 5, "disagree": 0}, "on_each_pair's_order": {"agree": 2, "disagree": 4, "too_close_to_tell": 4}}, "r²SCAN against r²SCAN+rVV10": {"on_each_member's_sign": {"agree": 5, "disagree": 0}, "on_each_pair's_order": {"agree": 5, "disagree": 0, "too_close_to_tell": 5}, "mean_difference": -0.213, "mean_absolute_difference_as_percent_of_the_mean_size": 73.0, "mean_absolute_difference_in_changes_between_members_as_percent_of_their_mean_size": 72.9}, "rev-vdW-DF2 against r²SCAN+rVV10": {"on_each_member's_sign": {"agree": 5, "disagree": 0}, "on_each_pair's_order": {"agree": 5, "disagree": 0, "too_close_to_tell": 5}, "mean_difference": -0.0872, "mean_absolute_difference_as_percent_of_the_mean_size": 29.8, "mean_absolute_difference_in_changes_between_members_as_percent_of_their_mean_size": 39.4}, "RPBE+D4 against r²SCAN+rVV10": {"on_each_member's_sign": {"agree": 5, "disagree": 0}, "on_each_pair's_order": {"agree": 5, "disagree": 3, "too_close_to_tell": 2}, "mean_difference": 0.0332, "mean_absolute_difference_as_percent_of_the_mean_size": 13.7, "mean_absolute_difference_in_changes_between_members_as_percent_of_their_mean_size": 91.5}, "RPA against r²SCAN+rVV10": {"on_each_member's_sign": {"agree": 5, "disagree": 0}, "on_each_pair's_order": {"agree": 6, "disagree": 0, "too_close_to_tell": 4}, "mean_difference": -0.147, "mean_absolute_difference_as_percent_of_the_mean_size": 50.2, "mean_absolute_difference_in_changes_between_members_as_percent_of_their_mean_size": 47.9}}}]}